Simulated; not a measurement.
{"material": "amorphous SiO₂/largely crystalline HfO₂ with an oxide layer of 50% Ac and 50% Ge", "family": "dipole layers between amorphous silica and largely crystalline hafnia", "design": {"dopant": "Ge", "codopant": "Ac", "share": 50}, "added_cations_1e14_per_cm2": {"Ac": 3.63, "Ge": 3.63}, "method": "Learned potentials made this structure. NEP89 quenched the two films, and PET-MAD relaxed them, and then, with every mass set to 25 u, melted the middle of the stack at 5000 K, held it at 3200 K for 4.5 ps, cooled it to 1400 K in 9 ps and then to 100 K, and relaxed it. r²SCAN at 500 eV (PAW, Γ point, dipole correction) then relaxed it for up to 12 steps, towards 0.12 eV/Å. Atoms tagged 0 stayed where the potentials put them, and those tagged 2 moved as one body. The undoped stacks' and crystalline oxides' values were calculated beforehand in the DFT code, with the same PAW files. A threshold shift is the vacuum step of a blank, which is the same stack with a layer of HfO₂, less this stack's.", "check_against_measurements": "This method missed its check: for six elements, differences between mean shifts were 0.32 V off, where 0.25 was allowed and predicting no change gives 0.44. That supports a large change's direction, and not its size. The other quantities are unchecked. No measured shift was compared for Ac. No measured shift was compared for Ge.", "limits": "There is no silicon channel, gate metal or fixed charge, and the layer was put at the interface by hand. The potentials have no explicit long-range electrostatics. PET-MAD's energies favour large dipoles more than r²SCAN's do, so it probably exaggerates differences between layers. The slab's free faces can set its gap. The melt's height is fixed by an assumed volume for each oxide, which the added thickness mostly repeats.", "note": "This is one small glass. Its step scatters from glass to glass by 0.6 to 1.2 V, depending on the layer, so only the mean of many is a prediction. A state's shares are as the DFT code divides it among the atoms, and another division would give other shares.", "zero_of_the_shifts": "The blank only adds HfO₂ to HfO₂, which should shift nothing, yet its vacuum step lies 0.26 ± 0.05 V from that of the stack with no layer, for an unknown cause. So the zero of these shifts is unsure by about that much, and those from the blank were mostly more negative than the measured ones.", "threshold_shift_of_all_cells_V": {"mean": -0.442, "standard_error": 0.082, "cells": 124, "mean_from_the_stack_with_no_layer": -0.177}, "r2SCAN": {"vacuum_step_hafnia_less_silica_eV": -0.735, "slab_gap_eV": 3.532, "highest_filled_state_shares": {"Si": 0.07, "O": 0.92, "Hf": 0.0, "Ac": 0.0, "Ge": 0.0}, "lowest_empty_state_shares": {"Si": 0.07, "O": 0.61, "Hf": 0.21, "Ac": 0.06, "Ge": 0.06}, "threshold_shift_V": -1.178, "largest_force_left_eV_per_angstrom": 0.424, "dopants": {"Ac": {"effective_coordination_number": 6.49, "oxygen_bond_angstrom": 2.577, "share_of_its_oxygens_on_Si": 0.31, "share_of_its_oxygens_on_Hf": 0.81}, "Ge": {"effective_coordination_number": 4.43, "oxygen_bond_angstrom": 1.782, "share_of_its_oxygens_on_Si": 0.22, "share_of_its_oxygens_on_Hf": 0.72}}, "Si_O_Si_bridges": 43, "oxygens_on_one_Si": 10, "O_O_bonds": 0}, "structure_from_the_learned_potentials": {"cell_angstrom": [10.5, 10.5, 30.0], "elements": "Si Si O O O O Si Si O Si Si Si O O Si O O O O O Si Si Si O Si Si O O Si Si O Si O O O O O Si Si O O O O O O O O O O O Si O Si O O O Si O O O Si O O O O O O O O Si Si O O O O O O O O Hf Hf O Hf Hf O O Hf O O Hf Hf O O O Hf O O O O O O O Hf O O Hf Hf Hf Hf O O Hf Hf O O O Hf Hf O O O O O O Hf O O Hf Hf O O O O Hf O O Hf O O O Hf O Hf O O O O O O Ac Ge O O O O O O Ge Ac Ac O Ge O Ge Ac O", "tags": "0101000101110111110101010110000011101111000110111011010110100001100110101222221122222221122112121212111111122221122122211121221212122111112211111111111111111111111111", "positions_angstrom": [[0.085, 1.847, 6.56], [1.167, 8.388, 9.677], [5.733, 1.923, 9.222], [3.931, 3.19, 12.972], [9.48, 2.924, 5.928], [9.494, 8.159, 6.5], [8.336, 3.964, 6.555], [2.185, 8.787, 14.623], [6.788, 7.422, 6.27], [3.87, 2.113, 11.808], [6.915, 1.516, 10.197], [1.647, 10.355, 12.034], [6.843, 3.628, 5.981], [3.082, 6.984, 11.948], [4.593, 7.396, 11.526], [6.686, 10.452, 10.657], [5.672, 6.252, 11.937], [1.601, 9.608, 15.9], [8.656, 5.58, 6.451], [0.106, 6.494, 17.514], [0.212, 9.227, 6.851], [0.413, 4.847, 10.475], [4.4, 2.756, 8.827], [9.187, 2.504, 12.65], [8.275, 7.118, 6.932], [9.122, 6.925, 9.798], [10.235, 7.97, 10.408], [4.267, 8.167, 5.488], [3.259, 9.254, 6.239], [3.869, 7.798, 8.607], [1.657, 8.867, 6.127], [5.261, 3.991, 6.242], [0.359, 6.004, 20.39], [8.161, 6.405, 11.001], [1.403, 7.49, 13.958], [4.216, 2.88, 5.617], [1.878, 9.381, 10.763], [5.868, 10.135, 12.008], [7.251, 6.12, 12.311], [3.91, 2.868, 10.373], [1.594, 2.156, 6.011], [10.28, 0.24, 6.364], [2.362, 7.375, 9.035], [4.731, 7.793, 9.97], [0.082, 0.167, 12.344], [8.092, 7.309, 8.552], [6.851, 2.521, 11.495], [2.373, 1.318, 11.769], [7.352, 2.055, 14.134], [3.715, 9.208, 7.809], [7.644, 3.019, 12.832], [8.402, 1.522, 9.593], [5.203, 6.975, 6.167], [7.526, 4.639, 12.933], [8.313, 3.641, 8.136], [5.08, 8.763, 12.271], [7.514, 8.692, 14.16], [0.012, 2.103, 8.161], [1.74, 4.062, 10.69], [4.516, 6.73, 7.607], [3.172, 1.799, 6.288], [5.078, 5.465, 5.542], [3.427, 1.845, 7.899], [0.54, 5.796, 11.979], [9.793, 3.609, 10.336], [3.462, 0.288, 5.731], [4.916, 3.97, 7.854], [4.843, 0.851, 12.183], [7.614, 7.268, 13.42], [9.313, 2.744, 9.029], [1.862, 6.362, 12.851], [0.502, 9.185, 8.469], [10.237, 5.803, 9.332], [4.301, 4.211, 22.699], [1.824, 2.455, 24.457], [4.633, 5.96, 24.51], [9.883, 2.453, 24.511], [1.824, 5.958, 24.457], [10.447, 4.113, 18.711], [1.133, 4.813, 17.062], [3.19, 9.457, 22.984], [7.073, 9.459, 24.455], [5.778, 7.706, 24.085], [0.527, 4.203, 24.086], [4.301, 0.708, 22.7], [1.773, 7.708, 22.498], [0.526, 7.704, 24.085], [8.089, 9.551, 20.864], [7.146, 9.957, 13.087], [0.529, 0.704, 24.086], [8.441, 9.456, 22.983], [5.624, 2.506, 20.779], [5.16, 4.061, 15.408], [9.553, 0.705, 22.699], [2.573, 1.216, 16.605], [7.023, 7.704, 22.498], [4.494, 0.323, 15.995], [1.824, 9.456, 24.457], [2.426, 4.685, 18.631], [7.075, 5.959, 24.458], [5.644, 9.182, 20.247], [5.832, 6.165, 19.934], [6.669, 4.306, 20.387], [5.368, 3.813, 18.744], [2.842, 5.12, 16.072], [1.747, 7.505, 20.455], [1.497, 4.185, 20.343], [3.19, 5.96, 22.984], [5.776, 0.706, 24.086], [4.632, 9.457, 24.51], [7.071, 2.456, 24.455], [3.98, 9.441, 19.133], [9.054, 0.615, 13.557], [9.884, 5.954, 24.508], [1.773, 4.207, 22.5], [8.313, 7.593, 18.726], [8.44, 2.454, 22.985], [8.44, 5.955, 22.983], [4.63, 2.46, 24.512], [2.897, 7.704, 18.837], [8.172, 2.456, 20.845], [3.671, 8.201, 15.034], [9.551, 4.202, 22.7], [10.187, 0.614, 18.778], [3.19, 2.459, 22.983], [7.023, 0.706, 22.499], [2.959, 2.561, 20.531], [5.775, 4.208, 24.087], [9.221, 2.372, 19.111], [7.02, 4.208, 22.501], [8.199, 5.952, 20.878], [1.773, 0.709, 22.499], [9.551, 7.706, 22.696], [9.308, 5.827, 19.102], [6.423, 8.678, 15.321], [0.461, 8.994, 19.887], [6.7, 0.648, 20.404], [2.38, 0.203, 18.506], [4.302, 7.709, 22.697], [9.883, 9.454, 24.51], [1.203, 0.447, 20.188], [3.732, 2.375, 17.631], [7.096, 7.776, 20.39], [2.84, 9.48, 20.844], [0.419, 2.348, 20.46], [7.968, 4.294, 18.862], [0.99, 2.424, 17.117], [7.522, 1.16, 18.694], [8.675, 2.5, 16.925], [6.209, 2.273, 16.603], [4.348, 2.457, 19.422], [2.428, 5.05, 13.611], [8.882, 9.353, 14.712], [2.884, 5.835, 20.929], [2.365, 9.814, 13.371], [0.048, 4.136, 15.343], [4.981, 8.508, 17.551], [4.856, 9.117, 15.94], [1.028, 3.134, 12.91], [10.056, 9.048, 17.632], [10.324, 1.283, 14.885], [3.561, 4.02, 14.713], [4.942, 0.779, 19.164], [10.115, 2.587, 16.023], [4.382, 5.911, 17.916], [2.599, 2.52, 15.009]]}, "structure_after_r2SCAN": {"cell_angstrom": [10.5, 10.5, 30.0], "elements": "Si Si O O O O Si Si O Si Si Si O O Si O O O O O Si Si Si O Si Si O O Si Si O Si O O O O O Si Si O O O O O O O O O O O Si O Si O O O Si O O O Si O O O O O O O O Si Si O O O O O O O O Hf Hf O Hf Hf O O Hf O O Hf Hf O O O Hf O O O O O O O Hf O O Hf Hf Hf Hf O O Hf Hf O O O Hf Hf O O O O O O Hf O O Hf Hf O O O O Hf O O Hf O O O Hf O Hf O O O O O O Ac Ge O O O O O O Ge Ac Ac O Ge O Ge Ac O", "tags": "0101000101110111110101010110000011101111000110111011010110100001100110101222221122222221122112121212111111122221122122211121221212122111112211111111111111111111111111", "positions_angstrom": [[0.085, 1.847, 6.56], [1.173, 8.36, 9.648], [5.733, 1.923, 9.222], [4.089, 2.994, 13.011], [9.48, 2.924, 5.928], [9.494, 8.159, 6.5], [8.336, 3.964, 6.555], [2.039, 8.497, 14.342], [6.788, 7.422, 6.27], [3.822, 2.01, 11.8], [6.87, 1.488, 10.214], [1.587, 10.326, 11.948], [6.843, 3.628, 5.981], [3.214, 6.787, 11.766], [4.695, 7.259, 11.402], [6.672, 10.405, 10.621], [5.763, 6.089, 11.715], [1.388, 9.209, 15.642], [8.656, 5.58, 6.451], [-0.255, 6.068, 17.328], [0.212, 9.227, 6.851], [0.734, 4.777, 9.871], [4.4, 2.756, 8.827], [8.974, 2.256, 12.426], [8.275, 7.118, 6.932], [9.17, 6.796, 9.717], [10.296, 7.808, 10.371], [4.267, 8.167, 5.488], [3.259, 9.254, 6.239], [3.869, 7.798, 8.607], [1.657, 8.867, 6.127], [5.261, 3.991, 6.242], [-0.021, 5.585, 20.145], [8.291, 6.196, 10.943], [1.306, 7.251, 13.53], [4.216, 2.88, 5.617], [1.897, 9.384, 10.679], [5.79, 10.008, 11.918], [7.303, 5.957, 12.199], [3.856, 2.796, 10.388], [1.594, 2.156, 6.011], [10.28, 0.24, 6.364], [2.362, 7.375, 9.035], [4.807, 7.832, 9.902], [-0.009, 0.052, 12.155], [8.092, 7.309, 8.552], [6.626, 2.448, 11.513], [2.256, 1.334, 11.788], [7.272, 1.916, 14.104], [3.715, 9.208, 7.809], [7.502, 2.871, 12.813], [8.38, 1.591, 9.677], [5.203, 6.975, 6.167], [7.543, 4.501, 12.89], [8.313, 3.641, 8.136], [5.114, 8.587, 12.233], [7.386, 8.532, 14.059], [0.012, 2.103, 8.161], [2.07, 4.334, 9.262], [4.516, 6.73, 7.607], [3.172, 1.799, 6.288], [5.078, 5.465, 5.542], [3.427, 1.845, 7.899], [0.888, 5.434, 11.485], [10.108, 3.542, 10.234], [3.462, 0.288, 5.731], [4.916, 3.97, 7.854], [4.678, 0.637, 12.058], [7.588, 7.136, 13.291], [9.313, 2.744, 9.029], [1.972, 6.119, 12.54], [0.502, 9.185, 8.469], [10.189, 5.736, 9.036], [3.892, 3.757, 22.456], [1.416, 2.001, 24.214], [4.225, 5.506, 24.268], [9.474, 1.999, 24.269], [1.416, 5.504, 24.215], [10.086, 3.676, 18.508], [0.832, 4.425, 16.882], [2.782, 9.003, 22.741], [6.665, 9.005, 24.213], [5.37, 7.252, 23.843], [0.118, 3.749, 23.844], [3.892, 0.254, 22.457], [1.364, 7.254, 22.255], [0.117, 7.25, 23.842], [7.693, 9.104, 20.634], [7.036, 9.836, 13.028], [0.12, 0.25, 23.844], [8.033, 9.002, 22.741], [5.228, 2.045, 20.578], [4.878, 3.913, 15.48], [9.144, 0.251, 22.456], [2.28, 0.852, 16.324], [6.615, 7.25, 22.256], [4.216, -0.012, 15.739], [1.416, 9.002, 24.214], [2.092, 4.259, 18.416], [6.666, 5.505, 24.215], [5.272, 8.722, 19.957], [5.473, 5.708, 19.736], [6.304, 3.839, 20.156], [5.012, 3.363, 18.547], [2.452, 4.839, 15.837], [1.372, 7.078, 20.208], [1.12, 3.762, 20.108], [2.781, 5.506, 22.741], [5.367, 0.252, 23.843], [4.224, 9.002, 24.268], [6.662, 2.002, 24.213], [3.588, 9.012, 18.863], [8.944, 0.39, 13.35], [9.475, 5.5, 24.266], [1.365, 3.753, 22.258], [7.937, 7.14, 18.486], [8.031, 2.0, 22.742], [8.032, 5.501, 22.741], [4.222, 2.006, 24.269], [2.509, 7.284, 18.576], [7.782, 2.017, 20.616], [3.521, 7.882, 14.705], [9.142, 3.748, 22.457], [9.869, 0.211, 18.513], [2.782, 2.005, 22.741], [6.614, 0.252, 22.257], [2.557, 2.093, 20.277], [5.367, 3.754, 23.844], [8.88, 1.931, 18.909], [6.612, 3.754, 22.258], [7.834, 5.489, 20.638], [1.365, 0.255, 22.256], [9.143, 7.252, 22.454], [8.923, 5.381, 18.865], [6.269, 8.462, 15.186], [0.097, 8.591, 19.684], [6.308, 0.189, 20.163], [2.022, -0.22, 18.213], [3.893, 7.254, 22.454], [9.474, 9.0, 24.268], [0.859, 0.034, 19.926], [3.395, 1.957, 17.411], [6.723, 7.329, 20.146], [2.485, 9.044, 20.594], [0.032, 1.912, 20.254], [7.595, 3.827, 18.6], [0.743, 2.12, 16.881], [7.15, 0.744, 18.47], [8.433, 2.016, 16.738], [5.942, 1.927, 16.499], [3.974, 2.017, 19.2], [2.413, 4.81, 13.364], [8.76, 9.173, 14.609], [2.484, 5.397, 20.695], [2.261, 9.689, 13.254], [-0.322, 3.812, 15.127], [4.636, 8.118, 17.284], [4.626, 8.797, 15.703], [0.681, 3.086, 12.815], [9.766, 8.596, 17.38], [10.237, 1.059, 14.623], [3.384, 3.754, 14.593], [4.57, 0.342, 18.93], [9.839, 2.245, 15.837], [4.09, 5.507, 17.672], [2.359, 2.272, 14.766]]}, "run_times": ["melt and quench of 2 cells with the learned potential PET-MAD, 64 runs (166 atoms): 2,563 to 6,130 s each on 4 vCPUs (AMD EPYC, Intel Xeon).", "r²SCAN relaxation, 128 runs (166 atoms): 280 to 3,673 s each on 16 vCPUs (AMD EPYC, Intel Xeon).", "HSE06 single point, 4 runs (166 atoms): 729 to 1,142 s each on 16 vCPUs (AMD EPYC)."]}